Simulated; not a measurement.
{"formula": "Mn4Rh5Zn", "space_group": "P4/mmm", "property": "plasma frequency and Fermi velocity", "method": {"name": "r²SCAN", "program": "The DFT code and BoltzTraP2 26.3.1", "known_error": "In our tests on 28 metals, its plasma frequencies missed the measured ones by 13% in the median and were mostly too high, most of all in the magnets Fe and FeSn, at 1.7 and 2.6 times the measured."}, "notes": ["BoltzTraP2 interpolated the bands from 3472 irreducible k-points. The sums over the Fermi surface are at 300 K, without spin–orbit coupling. The plasma frequency is Drude's, unscreened. All electrons are taken to have one mean free path λ, which isn't calculated. Correlations that make electrons heavier are left out.", "These are the figures of the magnetic order that is given, and can change much with that order.", "The remaining notes are on the crystal's structure and ground state.", "r²SCAN can give a metal moments that are too large, or that the real one lacks, and can choose the wrong order.", "r²SCAN's large moments on Mn made several metals' volumes over 5% too large in our tests."], "structure": {"cell": {"a": 3.028, "c": 14.973}, "sites": [["Mn", "2g", 0, 0, 0.1009], ["Mn", "2g", 0, 0, 0.3022], ["Rh", "1c", 0.5, 0.5, 0], ["Rh", "2h", 0.5, 0.5, 0.2008], ["Rh", "2h", 0.5, 0.5, 0.4015], ["Zn", "1b", 0, 0, 0.5]], "relaxed_in": "r²SCAN", "starting_structure": "a calculated one from the Alexandria database"}, "values": {"plasma_frequency_eV": 4.06, "rms_fermi_velocity_1e5_m_per_s": 3.58, "resistivity_times_mean_free_path_1e-16_ohm_m2": 12.7, "lowest_plasma_frequency_eV": 1.47, "highest_plasma_frequency_eV": 4.86, "resistivity_times_mean_free_path_along_best_axis_1e-16_ohm_m2": 8.87, "resistivity_times_mean_free_path_along_worst_axis_1e-16_ohm_m2": 97.1}, "ground_state": {"method": "r²SCAN", "program": "dft", "energy_above_hull_meV_per_atom": 3, "magnetic_order": "antiferromagnetic"}, "notes_on_the_results": {"notes": ["The plasma frequency is 4.86 eV in the ab plane and 1.47 along c, with a root mean square of 4.06. On their own k-mesh, these sums have 0.68 states per eV and atom at the Fermi level.", "The resistivity times λ is 8.87 × 10⁻¹⁶ Ω m² in the ab plane and 97.1 along c, with a harmonic mean of 12.7."]}, "run_times": {"this_property": ["r²SCAN single point with band energies, 33 runs (20 atoms, 324 k-points, spin-polarised): from 29 s (bands at 45 k-points) to 2.6 min (bands at 267 k-points) on 16 vCPUs, summing to 43 min.", "BoltzTraP2, band interpolation and Boltzmann transport, 5 runs (20 atoms, 44 bands): from 6 s (45 irreducible k-points) to 32 s (1,380 irreducible k-points) on 4 vCPUs (Intel Xeon), summing to 68 s.", "BoltzTraP2, band interpolation and Boltzmann transport (20 atoms, 44 bands, 3,472 irreducible k-points): 2.1 min on 32 vCPUs (AMD EPYC).", "Together these used 13 vCPU-hours."]}}